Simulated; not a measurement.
{"formula": "MnSc2VO6", "space_group": "P1", "property": "relaxed structure and formation energy", "method": {"name": "r²SCAN+U (U = 1.7 eV on Mn and 1 eV on V)", "program": "dft", "known_error": "On oxides and halides with a U in our tests, it missed measured formation enthalpies by 0.03 eV per atom and volumes by 1% on average. Its competing phases and elements may have used one too. Put on one zero, their energies agreed within 0.13 meV per atom in nine of ten, but about one magnetic run in fifty ended in another state."}, "notes": ["A learned potential took the relaxation's first steps, and DFT finished it. No distortion of lower symmetry was looked for, except any that an order of spins or orbitals brings, so the crystal may be unstable against one.", "The hull is built from a list of measured and predicted phases of these elements, in the same method. Most of those were relaxed by a learned potential and then loosely by DFT, which in a few left the potential's cell as it was.", "The energies of the metals with a U, and of O₂, F₂ and Cl₂, each have a shift that is fitted to measured formation enthalpies.", "A label such as Sc1 counts that element's sites, in the structure's order.", "Our list of phases has no other structure of this formula, so none was compared.", "Its gap is called direct or indirect in the zone of the magnetic cell, which is twice as large as the crystal's primitive cell and folds its bands.", "In our tests on oxides, the gap in r²SCAN with a U missed measured ones by 0.5 eV on average, and was about as often too wide as too narrow.", "r²SCAN+U can choose the wrong magnetic order, or give one to a crystal that really has none."], "caution": "Some of these results are doubtful; see the notes after them.", "values": {"formation_energy_eV_per_atom": -3.098, "energy_above_hull_meV_per_atom": 46, "band_gap_eV": 1.21, "gap_is_direct": false, "least_direct_gap_eV": 1.28, "density_g_per_cm3": 4.35, "volume_Å3_per_atom": 11.13, "magnetic_order": "antiferromagnetic", "kind_of_order_is_decided_in_this_method": true, "net_moment_μB_per_formula_unit": 0.0, "dimensions_of_bonding": 3, "is_polar": true, "nearest_neighbours_Å": {"V–O": 1.81, "Sc–O": 2.03, "Mn–O": 2.05}, "neighbours": {"Mn": "6 O at 2.05 to 2.39 Å [MnO₆ octahedron, uneven bonds, angles 76 to 106°]", "Sc1 and Sc2": "6 O at 2.03 to 2.25 Å [ScO₆ octahedron, uneven bonds, angles 73 to 104°]", "V": "6 O at 1.81 to 2.05 Å [VO₆ octahedron, uneven bonds, angles 79 to 101°]", "O1, O3 and O5": "1 V at 1.81 to 1.96 Å, 2 Sc at 2.06 to 2.25 Å and 1 Mn at 2.26 to 2.39 Å", "O2, O4 and O6": "1 V at 1.99 to 2.05 Å, 2 Sc at 2.03 to 2.17 Å and 1 Mn at 2.05 to 2.07 Å"}, "shortest_distances_of_other_pairs_Å": {"Sc–V": 2.9, "Mn–Sc": 3.03, "Mn–V": 3.68, "Sc–Sc": 3.77}, "lowest_mixture_of_other_formulas": [{"formula": "Sc2O3", "space_group": "Ia-3", "share_of_atoms": 0.5, "formation_energy_eV_per_atom": -3.946, "structure_is_from": "the Materials Project"}, {"formula": "Mn3V2O8", "space_group": "Cmce", "share_of_atoms": 0.325, "formation_energy_eV_per_atom": -2.3, "structure_is_from": "the Materials Project"}, {"formula": "MnV2O4", "space_group": "I4_1/a", "share_of_atoms": 0.175, "formation_energy_eV_per_atom": -2.418, "structure_is_from": "the Materials Project"}], "energy_above_that_mixture_meV_per_atom": 46}, "structure": {"cell": {"a": 5.204, "b": 5.241, "c": 5.567, "alpha": 61.95, "beta": 62.65, "gamma": 60.47}, "sites": [["Mn", "1a", 0, 0, 0], ["Sc", "1a", 0.2139, 0.2097, 0.3533], ["Sc", "1a", 0.7119, 0.7239, 0.8461], ["V", "1a", 0.5074, 0.5161, 0.4639], ["O", "1a", 0.1297, 0.788, 0.6538], ["O", "1a", 0.3194, 0.6021, 0.1805], ["O", "1a", 0.4046, 0.1402, 0.659], ["O", "1a", 0.5982, 0.9034, 0.1695], ["O", "1a", 0.7659, 0.4277, 0.6476], ["O", "1a", 0.8923, 0.3235, 0.1731]], "relaxed_in": "r²SCAN+U (U = 1.7 eV on Mn and 1 eV on V)", "before_relaxation": {"source": "a calculated one from the Alexandria database", "space_group": "P1", "cell": {"a": 5.259, "b": 5.305, "c": 5.638, "alpha": 62.04, "beta": 62.65, "gamma": 60.41}, "sites": [["Mn", "1a", 0, 0, 0], ["Sc", "1a", 0.2135, 0.2078, 0.3573], ["Sc", "1a", 0.7133, 0.7225, 0.8462], ["V", "1a", 0.5088, 0.5153, 0.4623], ["O", "1a", 0.1279, 0.7884, 0.6558], ["O", "1a", 0.3202, 0.5977, 0.1834], ["O", "1a", 0.4077, 0.1349, 0.6606], ["O", "1a", 0.5956, 0.903, 0.1711], ["O", "1a", 0.7677, 0.4266, 0.6521], ["O", "1a", 0.8941, 0.3241, 0.175]]}}, "notes_on_the_results": {"notes": ["Through its 6 O, Mn shares a face with 1 Sc, edges with 3 Sc, and corners with 3 Sc and 6 V. Through its 6 O, Sc1 shares a face with 1 Mn, edges with 3 V, and corners with 3 Mn and 6 Sc (Sc–O–Sc 124 to 134°). Through its 6 O, Sc2 shares a face with 1 V, edges with 3 Mn, and corners with 6 Sc (Sc–O–Sc 124 to 134°) and 3 V. Through its 6 O, V shares a face with 1 Sc, edges with 3 Sc, and corners with 6 Mn and 3 Sc.", "The formation energy is relative to Mn's fitted energy, hcp Sc (ferromagnetic in r²SCAN, unlike the real metal; the moments lower that metal by about 40 meV per Sc atom), V's fitted energy and O₂'s fitted energy.", "Occupations of the d shells' natural orbitals, out of 1 for each spin, with U = 1.7 eV on Mn and 1 eV on V: Mn, majority 0.99 × 3, 0.97 × 2 and minority 0.10, 0.09, 0.04 × 2, 0.03; V, majority 0.98, 0.37, 0.29, 0.25, 0.23 and minority 0.31, 0.28, 0.17, 0.16, 0.12.", "The electrons with a U may settle in several states, and this is the lowest that a search found in this cell."]}, "run_times": {"relaxation_and_ground_state": ["The learned potential PET-OMat, first guess at the structure, which DFT may not use (10 atoms): 8 s on 4 vCPUs (Intel Xeon).", "r²SCAN+U single point, 4 runs (spin-polarised): from 17 s (20 atoms, 24 k-points, light settings) to 28 s (10 atoms, 100 k-points) on 4 vCPUs (AMD EPYC), summing to 90 s.", "r²SCAN+U single point, 25 runs (spin-polarised): from 11 s (10 atoms, 224 k-points, light settings) to 72 s (40 atoms, 56 k-points, light settings) on 16 vCPUs (AMD EPYC), summing to 12 min.", "r²SCAN+U search for the lowest filling of the orbitals, 2 runs (spin-polarised, light settings): 16 s (20 atoms, 12 k-points) and 41 s (10 atoms, 3×3×3 k-mesh) on 4 vCPUs (AMD EPYC).", "r²SCAN+U relaxation, 5 runs (spin-polarised): from 27 s (20 atoms, 48 k-points, 6 steps) to 36 s (10 atoms, 7×7×7 k-mesh, 2 steps) on 16 vCPUs (AMD EPYC), summing to 2.7 min.", "r²SCAN+U single point with band energies, 3 runs (20 atoms, 192 k-points, spin-polarised): from 38 s (bands at 30 k-points) to 90 s (bands at 82 k-points) on 16 vCPUs, summing to 3.4 min.", "Together these used 5.0 vCPU-hours."]}}